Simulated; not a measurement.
{"formula": "Y5Al2Sb", "space_group": "I4/mcm", "property": "Mössbauer parameters", "of": {"nucleus": "121Sb"}, "method": {"name": "r²SCAN", "program": "dft", "known_error": "These runs use the DFT code's usual PAW data, as the ground state did."}, "notes": ["The parameters are for atoms at rest. Velocities are for the γ ray of 37.13 keV. The coupling is eQVzz, for the ground level's tabulated quadrupole moment Q of −543 mb (Stone, IAEA, INDC(NDS)-0833, 2021).", "The hyperfine field rests on the calculated magnetic order, leaves out its orbital and dipolar parts, and isn't given as a value. At Sb in Pd₂MnSb it was 15% too large (Phys. Rev. C 13, OSTI 7362589).", "Spin–orbit coupling is left out, which can move the gradients at and beside Sb. In our tests it moved some heavy elements' by next to nothing, and Bi's in Bi₂Se₃ by over half.", "The gradients are those of the magnetic state, whose order, uneven filling of the orbitals or slight distortion can give a site a gradient or an asymmetry that the structure's symmetry forbids."], "caution": "The crystal's structure or ground state is in some doubt; see the notes after the results.", "structure": {"cell": {"a": 7.991, "c": 13.643}, "sites": [["Y", "4c", 0, 0, 0], ["Y", "16l", 0.163, 0.663, 0.1463], ["Al", "8h", 0.3738, 0.8738, 0], ["Sb", "4a", 0, 0, 0.25]], "relaxed_in": "r²SCAN", "starting_structure": "a calculated one from the Alexandria database"}, "values": {"sites": {"Sb": {"isomer_shift_mm_per_s": 1.72, "quadrupole_coupling_mm_per_s": -0.6, "Vzz_1e21_V_per_m2": 1.36, "asymmetry": 0, "Vzz_axis": "along c (towards a neighbouring Y)", "contact_hyperfine_field_T": null}}}, "ground_state": {"method": "r²SCAN", "program": "dft", "energy_above_hull_meV_per_atom": 21, "magnetic_order": "ferromagnetic", "kind_of_order_is_decided_in_this_method": false}, "notes_on_the_results": {"notes": ["At Sb the calculation gives a contact hyperfine field of −2.1 T, counted as positive along the crystal's net spin moment.", "By Löwdin's projections in the DFT code, Sb's valence shell holds 1.51 s and 3.91 p electrons, of which the p orbital along the axis of Vzz holds 1.30 electrons, and the two across it 1.30 each on average. These counts move charge from anions to cations, so they compare only between sites with like neighbours, and to about 0.03 electron. In our tests an imbalance of under 0.2 electron followed the gradient poorly. In a few test crystals an s electron was worth about −19 mm/s of shift, and a p electron +1.", "The isomer shift is against InSb, from the density at the nucleus by a straight line that is fitted to the measured shifts of 16 sites. How well it ranks similar crystals hasn't been tested.", "The remaining notes are on the crystal's structure and ground state.", "The crystal lies 21 meV per atom above another structure of this formula, one from our own calculations in space group Cmcm.", "The magnetic order is undecided, since the lowest states are too close to rank with confidence. DFT often gives a metal weak moments that the real one lacks, so this one's may not be real."]}, "run_times": {"this_property": ["r²SCAN single point with electric field gradients (16 atoms, 432 k-points, spin-polarised): 9.0 min on 4 vCPUs (Intel Xeon).", "r²SCAN single point with electric field gradients on a coarser k-mesh as a check (16 atoms, 200 k-points, spin-polarised): 2.5 min on 4 vCPUs (Intel Xeon).", "r²SCAN single point, 2 runs (16 atoms, 200 k-points, spin-polarised): 42 s to 2.1 min each on 16 vCPUs (AMD EPYC).", "Together these used 91 vCPU-minutes."]}}